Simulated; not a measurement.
{"formula": "Ca2YTcO6", "space_group": "P2_1/c", "property": "relaxed structure and formation energy", "method": {"name": "r²SCAN", "program": "dft", "known_error": "On oxides and halides in our tests, it missed measured formation enthalpies by 0.07 eV per atom and volumes by 1% on average. Its competing phases and elements may have used any of our builds. Put on one zero, their energies agreed within 0.13 meV per atom in nine of ten, but about one magnetic run in fifty ended in another state."}, "notes": ["A learned potential took the relaxation's first steps, and DFT finished it. No distortion of lower symmetry was looked for, except any that an order of spins or orbitals brings, so the crystal may be unstable against one.", "The hull is built from a list of measured and predicted phases of these elements, in the same method. Most of those were relaxed by a learned potential and then loosely by DFT, which in a few left the potential's cell as it was.", "In our tests the cohesive energies of 22 transition metals missed by 0.4 eV per atom on average, and a compound carries its elements' errors in proportion.", "The density takes Tc's mass number as 98.", "A label such as O1 counts that element's sites, in the structure's order.", "The formation energy is relative to fcc Ca, hcp Y (ferromagnetic in r²SCAN, unlike the real metal; the moments lower that metal by about 40 meV per Y atom), hcp Tc and O₂ molecules.", "Our list of phases has no other structure of this formula, so none was compared.", "Technetium has no stable isotope, so this crystal is radioactive.", "r²SCAN can choose the wrong magnetic order, or give one to a crystal that really has none."], "caution": "Some of these results are doubtful; see the notes after them.", "structure": {"cell": {"a": 5.562, "b": 5.778, "c": 9.705, "beta": 124.91}, "sites": [["Ca", "4e", 0.2669, 0.0561, 0.7474], ["Y", "2a", 0, 0, 0], ["Tc", "2d", 0.5, 0, 0.5], ["O", "4e", 0.1595, 0.0417, 0.2692], ["O", "4e", 0.2717, 0.6898, 0.0584], ["O", "4e", 0.3849, 0.2207, 0.0627]], "relaxed_in": "r²SCAN", "before_relaxation": {"source": "a calculated one from the Alexandria database", "space_group": "P2_1/c", "cell": {"a": 5.603, "b": 5.833, "c": 9.786, "beta": 124.47}, "sites": [["Ca", "4e", 0.2646, 0.0556, 0.7482], ["Y", "2a", 0, 0, 0], ["Tc", "2d", 0.5, 0, 0.5], ["O", "4e", 0.1572, 0.0449, 0.2679], ["O", "4e", 0.2694, 0.6855, 0.0553], ["O", "4e", 0.3847, 0.2165, 0.0635]]}}, "values": {"formation_energy_eV_per_atom": -2.873, "energy_above_hull_meV_per_atom": 25, "cohesive_energy_eV_per_atom": 6.03, "band_gap_eV": 0.1, "gap_is_direct": false, "least_direct_gap_eV": 0.15, "density_g_per_cm3": 4.71, "volume_Å3_per_atom": 12.79, "magnetic_order": "ferromagnetic", "kind_of_order_is_decided_in_this_method": true, "net_moment_μB_per_formula_unit": 2.0, "dimensions_of_bonding": 3, "is_polar": false, "nearest_neighbours_Å": {"Tc–O": 1.95, "Y–O": 2.2, "Ca–O": 2.33}, "neighbours": {"Ca": "8 O at 2.33 to 2.90 Å [1 more O at 3.33 Å]", "Y": "6 O (2 at 2.20, 2 at 2.24 and 2 at 2.26 Å) [YO₆ octahedron, angles 87 to 93°]", "Tc": "6 O (2 at 1.95, 2 at 1.96 and 2 at 1.99 Å) [TcO₆ octahedron]", "O1": "1 Tc at 1.95 Å, 1 Y at 2.24 Å and 2 Ca at 2.35 and 2.44 Å", "O2": "1 Tc at 1.99 Å, 1 Y at 2.20 Å and 3 Ca (1 at 2.33, 1 at 2.60 and 1 at 2.86 Å)", "O3": "1 Tc at 1.96 Å, 1 Y at 2.26 Å and 3 Ca (1 at 2.37, 1 at 2.58 and 1 at 2.90 Å)"}, "shortest_distances_of_other_pairs_Å": {"Ca–Y": 3.24, "Ca–Tc": 3.26, "Ca–Ca": 3.86, "Y–Tc": 3.98}, "lowest_mixture_of_other_formulas": [{"formula": "CaTcO4", "space_group": "I4_1/a", "share_of_atoms": 0.3, "formation_energy_eV_per_atom": -2.259, "structure_is_from": "OQMD"}, {"formula": "Y2O3", "space_group": "Ia-3", "share_of_atoms": 0.25, "formation_energy_eV_per_atom": -3.871, "structure_is_from": "the Materials Project"}, {"formula": "CaTcO3", "space_group": "Pnma", "share_of_atoms": 0.25, "formation_energy_eV_per_atom": -2.433, "structure_is_from": "the Materials Project"}, {"formula": "CaO", "space_group": "Fm-3m", "share_of_atoms": 0.2, "formation_energy_eV_per_atom": -3.219, "structure_is_from": "the Materials Project"}], "energy_above_that_mixture_meV_per_atom": 25}, "notes_on_the_results": {"notes": ["Through its 8 O, Ca shares faces with 1 Y and 1 Tc, edges with 4 Ca, 2 Y and 2 Tc, and corners with 6 Ca, 1 Y and 1 Tc. Through its 6 O, Y shares faces with 2 Ca, edges with 4 Ca, and corners with 2 Ca and 6 Tc. Through its 6 O, Tc shares faces with 2 Ca, edges with 4 Ca, and corners with 2 Ca and 6 Y.", "The band gap is indirect, from a point near k = (0.5, 0.47, 0) to a point near k = (0.3, 0, −0.54). Both edges of the gap belong to the majority spin. The least direct gap within one spin lies at a point near k = (0.5, 0.44, 0). Here k is in the reciprocal axes of the conventional cell.", "Without a U, the gap in r²SCAN of a compound with moments on an open d shell can be several times too narrow."]}, "run_times": {"relaxation_and_ground_state": ["The learned potential PET-MAD, first guess at the structure, which DFT may not use (20 atoms): 13 s on 4 vCPUs (AMD EPYC).", "r²SCAN single point, 2 runs (20 atoms): 18 s (72 k-points, light settings) and 20 s (36 k-points, spin-polarised) on 4 vCPUs (Intel Xeon).", "r²SCAN single point, 19 runs (spin-polarised): from 5 s (20 atoms, 72 k-points, light settings) to 3.6 min (80 atoms, 48 k-points) on 16 vCPUs, summing to 16 min.", "r²SCAN relaxation, 4 runs (spin-polarised): from 53 s (40 atoms, 36 k-points, 6 steps) to 98 s (80 atoms, 18 k-points, 5 steps) on 16 vCPUs (Intel Xeon), summing to 4.9 min.", "r²SCAN single point with band energies, 3 runs (20 atoms, 192 k-points, spin-polarised): from 14 s (bands at 40 k-points) to 80 s (bands at 163 k-points) on 16 vCPUs, summing to 2.4 min.", "Together these used 6.4 vCPU-hours."]}}